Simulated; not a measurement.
{"formula": "ZnSO4", "space_group": "I-4", "property": "refractive index and optical absorption", "method": {"name": "r²SCAN by independent particles, moved to HSE06's gap, without excitons, local fields, phonons or spin–orbit coupling", "program": "dft", "known_error": "In our tests on 54 crystals with direct gaps over 1.2 eV, it missed the refractive index measured below the gap by 3% on average, while Abbe numbers were about a quarter too high, and absorption near the edge was often only half the measured."}, "notes": ["The onsets share the error of HSE06's gap. In our tests on 19 crystals other than halides to which it gave over 6 eV, HSE06 missed the measured gap, mostly an edge of absorption, by 0.65 eV on average, and was usually too narrow.", "The remaining notes are on the crystal's structure and ground state.", "The gap in r²SCAN is typically 20 to 30% too narrow, by our tests."], "values": {"refractive_index_at_long_wavelengths": 1.53, "electronic_permittivity": 2.36, "refractive_index_at_589_nm": 1.55, "refractive_index_at_589_nm_by_polarisation": {"across c": 1.55, "along c": 1.54}, "birefringence_at_long_wavelengths": 0.009, "birefringence_at_589_nm": 0.009, "abbe_number": 74, "onset_of_direct_absorption_at_1_per_μm_eV": 7.41, "onset_above_band_gap_eV": 0.72, "onset_of_direct_absorption_at_10_per_μm_eV": 8.17, "direct_absorption_at_589_nm_per_μm": 0, "efficiency_of_an_ideal_solar_cell_0.5_μm_thick_by_direct_absorption_percent": 0.0}, "measured": ["Measured on ZnSO4 (zincosite): refractive index 1.669 (at 589 nm).", "Measured on ZnSO4 (zinkosite, Pnma): refractive index 1.669 (at 589 nm).", "Measured on ZnSO4 (zinkosite, Pnma): refractive index 1.7 (at 589 nm).", "Measured on ZnSO4 (Pnma): refractive index 1.658 (298 K).", "Measured on ZnSO4 (zincosite): refractive index 1.669 (at 589 nm, single value)."], "structure": {"cell": {"a": 4.9, "c": 7.466}, "sites": [["Zn", "2a", 0, 0, 0], ["S", "2c", 0, 0.5, 0.25], ["O", "8g", 0.149, 0.2999, 0.1385]], "relaxed_in": "r²SCAN", "starting_structure": "a calculated one from the Alexandria database"}, "ground_state": {"method": "r²SCAN", "program": "dft", "energy_above_hull_meV_per_atom": 15, "magnetic_order": "none"}, "notes_on_the_results": {"notes": ["Every transition is moved up by 1.32 eV, which makes the least direct gap 7.23 eV, as in HSE06. The band gap in HSE06 is 6.69 eV, and without phonons nothing is absorbed between the two.", "The transition across r²SCAN's least direct gap, at Γ, is weak: its Kane energy 2|p|²/m is 0.24 eV, as a mean over polarisations (0.37 across c and 0.00 along c). That is summed over the 2 transitions within about 0.03 eV of the lowest. The first transition at that point whose mean Kane energy is 1 eV or more lies 0.72 eV higher.", "The polarisations' onsets lie close together: their spread, from where one reaches 1 per μm to where all do, is 0.03 eV.", "Up to 14 eV, the mean ε₂, smoothed by 0.1 eV, has peaks of 1.8 at 9.0 eV, 2.8 at 11.3 eV and 3.2 at 12.8 eV.", "The remaining notes are on the crystal's structure and ground state.", "The crystal lies 15 meV per atom above another structure of this formula, one built by analogy with a form of MgSO₄, in space group Cmcm.", "Another structure of this formula, a measured one (COD 9009831) in space group Pnma, lies 12 meV per atom below the crystal."]}, "run_times": {"this_property": ["HSE06 single point (6 atoms, 4×4×4 k-mesh): 7 s on 16 vCPUs (AMD EPYC).", "r²SCAN single point with independent-particle optics (6 atoms, 6×6×6 k-mesh, 42 bands, k·p interpolation between the k-points): 21 s on 4 vCPUs (AMD EPYC).", "r²SCAN single point with independent-particle optics (6 atoms, 6×6×6 k-mesh, 1 k-point for the optics, 14 empty bands): 8 s on 4 vCPUs (AMD EPYC).", "Together these used 3.8 vCPU-minutes."]}}